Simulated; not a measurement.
{"formula": "Ca2Pd5Au4", "space_group": "Fmmm", "property": "orbital make-up of the electronic states", "method": {"name": "r²SCAN, with Löwdin's projections of the states", "program": "our DFT code", "known_error": "In our tests on 61 crystals, our DFT code and VASP agreed within 0.05 eV on a centre and 1 point on a share nine times in ten, but another choice of orbitals often changes a share by 10 to 60% of itself, and typically moves a centre by 0.1 eV, or by 0.3 for an early metal's d and 0.7 for a metal's p."}, "notes": ["Our DFT code projects the states on free atoms' orbitals, made orthogonal by Löwdin's method, and our own script averages over energy, so counts and shares are approximate.", "A shell's centre is the mean energy of the middle 80% of its filled states, over all its element's atoms, and its marks are the means around their 10% and 90% points. Its count includes its share of the bonds, so a formally empty shell has one too.", "Energies are from the Fermi level, and states are counted down to −12 eV. A shell may have gaps between its marks, so its centre is a mean and needn't be a level. Weight in a distant band can pull a mark far out, and the centre too.", "Densities of states are of both spins, and are converged to about 5%, except beside narrow peaks and in dips. Those at the Fermi level are averaged over about 0.1 eV, so beside a steep edge they take in its tail.", "The rest of the states lies in shells that aren't named, such as most elements' outer s, or in no orbital, as between the atoms. Most metals' empty p shells aren't projected on, so their neighbours' counts and shares take in part of that weight.", "The empty d shell of Ca is projected on for the shares, and not for the counts.", "The d shell of Ca is wide enough to take in part of the neighbours' states, so its weight at the Fermi level can be too high.", "These states are calculated without spin–orbit coupling, which would split Au 5d."], "structure": {"cell": {"a": 5.463, "b": 9.123, "c": 17.69}, "sites": [["Ca", "8i", 0, 0, 0.374], ["Pd", "4a", 0, 0, 0], ["Pd", "8e", 0.25, 0.25, 0], ["Pd", "8f", 0.25, 0.25, 0.25], ["Au", "16m", 0, 0.1629, 0.1282]], "relaxed_in": "r²SCAN", "starting_structure": "a calculated one from the Alexandria database"}, "values": {"filled_shells": {"Pd 4d": {"electrons_per_atom": 9.5, "centre_eV": -2.21, "lower_mark_eV": -4.7, "upper_mark_eV": -0.8}, "Au 5d": {"electrons_per_atom": 9.8, "centre_eV": -4.25, "lower_mark_eV": -5.4, "upper_mark_eV": -2.0}}, "states_at_the_fermi_level_per_eV_per_atom": 0.41, "mean_states_per_eV_per_atom_in_ranges_from_the_fermi_level": {"−1.5 to 0 eV": 1.25, "−0.3 to 0 eV": 0.51, "0 to 0.3 eV": 0.37, "0 to 1.5 eV": 0.31}, "shares_at_the_fermi_level_percent": {"Pd 4d": 52, "Au 5d": 10, "Ca 3d": 7, "the rest": 31}, "states_at_the_fermi_level_per_eV_per_atom_of_its_element": {"Ca 3d": 0.15, "Pd 4d": 0.47, "Au 5d": 0.11}}, "ground_state": {"method": "r²SCAN", "program": "our DFT code", "energy_above_hull_meV_per_atom": 96, "magnetic_order": "none"}, "notes_on_the_results": {"notes": ["Within 1.5 eV of the Fermi level the density of states, per eV and atom and averaged over about 0.1 eV, is highest (2.48) at −1.40 eV. It stays above half of that from −2.63 to −1.07 eV, which reaches beyond those 1.5 eV. Within 1.5 eV of the Fermi level it is lowest (0.25) at +0.75 eV."]}, "run_times": {"this_property": ["Our DFT code, r²SCAN single point with density of states, 2 runs (11 atoms, 8×8×8 k-mesh, 15×15×15 k-mesh for the density of states): 81 s to 1.8 min each on 16 vCPUs (Intel Xeon).", "Of these, the runs added for the analysis of the shells (methods run: r²SCAN) used 22 vCPU-minutes.", "Of these, the runs added for the analysis of the Fermi level (methods run: r²SCAN) used 29 vCPU-minutes.", "A calculation may also rest on runs that weren't added for it."]}}